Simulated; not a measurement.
{"step": "MoO2Br* → MoOBr* + O*", "face": "Mo(321)", "about": "Part of a network of reactions for the thermal atomic layer deposition of Mo on itself. The slab was cut from the crystal at rev-vdW-DF2's lattice (a = 3.149 Å), and is 8.2 Å thick, with its lowest 45% of atoms held. It has narrow (110) terraces, between close-packed steps. In rev-vdW-DF2's tests of this slab with Cl, CO and an adatom, a finer k-mesh than the energies' moved an energy of adsorption by up to 0.02 eV (0.9%), a wider cell (where the site was the same) by 0.010 eV (0.5%), and more held layers by 0.007 eV (0.4%), where the percentages are of those energies' mean size.", "method": "Plane-wave PAW DFT in our DFT code. rev-vdW-DF2 made the structures and vibrations, from starts that learned potentials proposed, and r²SCAN+rVV10, optB88-vdW and RPBE are single points on those structures. optB88-vdW is close kin to rev-vdW-DF2, so their agreement shows little, and RPBE has no dispersion, so it binds large fragments too weakly. A star marks what is adsorbed. Each fragment is alone in its cell on a clean face, where a film that grows is crowded and rough. Energies are electronic, with no zero-point energy unless they say so. The slab is Mo66, with its lowest 30 atoms held, in a cell of 1.11 nm² by 22.5 Å, with a dipole correction. Its k-mesh is 2×2 shifted for structures and 3×3 for energies, which are extrapolated from a Gaussian smearing of 0.2 eV. Each energy had a search for lower electronic states. rev-vdW-DF2's also tested for a magnet, and the other methods have spin only where it found one. Wavenumbers are with the slab held still, so by the reduced mass the stretch of a bond to one of its atoms is too low, by up to about half where that atom is much the lighter. Reactants and products are each at their lowest found, and apart, from runs that aren't among those timed here. Atoms count as bonded within 1.22 times the sum of their covalent radii plus 0.1 Å, and hollows of different stacking aren't told apart.", "search": "The learned potential PET-MAD began 18 scans and 40 guesses with the bonds half made, and refined the lowest, which it also tried at 24 other places. Another learned potential climbed from 32 copies of the lowest tops. DFT tried 2 of the lowest paths, and a lower one may exist. Moves between sites and conformers are taken to be faster than the step. One calculator jumped between all these structures, which is the likely cause of any warning on its trajectory's energy.", "known_errors": ["Against 15 barriers of small molecules on Ru, Rh, Ir and NiAl, derived from measurements (three are those of functionals that match molecular beams, one of them RPBE), the mean absolute error was 0.41 eV (46% of the mean size) in rev-vdW-DF2, 0.50 (55%) in r²SCAN+rVV10, 0.35 (39%) in optB88-vdW and 0.16 (18%) in RPBE. On average rev-vdW-DF2 put the 7 from the gas 0.56 eV (77%) too low, the 5 splittings on the surface 0.29 eV (31%) too low and the 3 recombinations 0.28 eV (22%) too high. In rev-vdW-DF2, 29 differences between them of over 0.2 eV (0.87 on average) were 58% off, and 86% had the right sign. So rev-vdW-DF2 missed our pass mark (0.2 eV and 25%, with differences under 50% off and 85% right in sign). RPBE met it. Trends between faces are barely tested. No measured case had a halogen, a precursor or a large ligand, or was on Mo or a silicide.", "In all 26 whole reactions that were checked against tabulated enthalpies (of metal halides, carbonyls and RuO₄), all four methods put the way from the gaseous precursor to the film too far uphill, by a mean 1.6 to 1.9 eV a molecule (47% to 57% of the mean size). Their spread doesn't show this error, and how it's shared among the steps is unknown.", "A random 162 steps were searched again on PET-MAD alone, about three times as hard and from another seed. In rev-vdW-DF2 its top was over 0.1 eV lower (about 14% of a typical barrier) in 24, and that much higher in 11. Only 10 of the lower ones were converged saddles that lead to the products, and those were at most 0.5 eV lower.", "As a test of the program alone, VASP made r²SCAN+rVV10 single points on the same structures for 1099 steps of smaller fragments without spin. Its barriers differed from our DFT code's by a mean 0.004 eV (0.6% of their mean size), and by at most 0.03."], "outcome": "In DFT a rough band between a minimum of the reactants and one of the products showed no saddle above both, so the top is the highest minimum on it.", "top_above_the_reactants_eV": {"rev-vdW-DF2": 0.56, "r²SCAN+rVV10": 0.55, "optB88-vdW": 0.55, "RPBE": 0.54, "range": "0.02 eV, 4% of their mean size (0.01 eV without RPBE)"}, "reaction_energy_eV": {"rev-vdW-DF2": -0.38, "r²SCAN+rVV10": -0.49, "optB88-vdW": -0.36, "RPBE": -0.53, "range": "0.17 eV, 39% of their mean size (0.13 eV without RPBE)", "signs": "agree"}, "rates": {"about": "By transition-state theory, at kT/h over the highest in free energy of the top and the two sides, with no tunnelling, diffusion or count of equivalent paths. Where two fragments meet, a constant is per site, and is to be multiplied by both coverages. The adsorbate's atoms vibrate harmonically on a rigid slab, with imaginary modes and those under 50 cm⁻¹ raised to that, which understates the entropy of what is loosely bound.", "°C": [200, 300, 400], "forward": {"rev-vdW-DF2_zero_point_change_to_the_top_eV": -0.01, "rev-vdW-DF2_prefactor_over_the_top_at_300_°C_per_s": "2.5e+13", "log10_rate_constant_per_s": {"rev-vdW-DF2": [7.5, 8.6, 9.4], "r²SCAN+rVV10": [7.6, 8.7, 9.4], "optB88-vdW": [7.5, 8.6, 9.4], "RPBE": [7.7, 8.8, 9.5], "range": [0.2, 0.2, 0.1], "range_without_RPBE": [0.1, 0.1, 0.0]}}, "backward": {"rev-vdW-DF2_zero_point_change_to_the_top_eV": -0.01, "rev-vdW-DF2_prefactor_over_the_top_at_300_°C_per_s": "2.0e+13", "log10_rate_constant_per_s": {"rev-vdW-DF2": [3.3, 5.1, 6.4], "r²SCAN+rVV10": [2.2, 4.2, 5.6], "optB88-vdW": [3.6, 5.3, 6.6], "RPBE": [1.9, 3.9, 5.4], "range": [1.7, 1.4, 1.2], "range_without_RPBE": [1.4, 1.1, 1.0]}}}, "in_rev-vdW-DF2": {"apart": {"MoO2Br*": "Mo to 6 Mo; Br to 1 Mo; O to 3 Mo; O to 2 Mo", "MoOBr*": "Mo to 6 Mo; Br to 2 Mo; O to 2 Mo", "O*": "O to 3 Mo"}, "along_the_path": {"before": {"eV_against_the_top_on_the_structures_mesh": 0.0, "parting_Mo1–O4_Å": 2.24, "bonded": "Mo to 6 Mo; Br to 1 Mo; O to 3 Mo; O to 2 Mo"}, "top": {"eV_against_the_top_on_the_structures_mesh": 0.0, "parting_Mo1–O4_Å": 2.24, "bonded": "Mo to 6 Mo; Br to 1 Mo; O to 3 Mo; O to 2 Mo"}, "after": {"eV_against_the_top_on_the_structures_mesh": -0.36, "parting_Mo1–O4_Å": 3.43, "bonded": "Mo to 6 Mo; Br to 1 Mo; O to 3 Mo; O to 2 Mo"}}, "at_the_top": {"bonds_to_the_slab_Å": {"Mo1–Mo(s)": [2.54, 2.69, 2.73, 2.83, 3.31, 3.39], "Br2–Mo(s)": [2.81], "O3–Mo(s)": [2.07, 2.09, 2.23], "O4–Mo(s)": [1.98, 2.09]}, "own_bonds_Å": {"Mo1–Br2": 2.52, "Mo1–O3": 2.03, "Mo1–O4": 2.24}, "bader_charge_e": -1.91, "bader_charges_e": {"Mo1": 0.78, "Br2": -0.52, "O3": -1.11, "O4": -1.06}, "work_function_eV": {"clean": 4.45, "with_it": 4.56}, "d_band_centre_of_the_bonded_atoms_when_clean_eV": -0.19, "largest_move_of_a_slab_atom_Å": 0.2, "wavenumbers_cm-1": "32 68 86 143 156 220 226 259 289 472 499 534", "structure_Å": "Mo1 0.00 0.00 0.87; Br2 -1.05 2.03 1.93; O3 1.89 -0.48 0.30; O4 0.14 -2.17 1.38; Mo(s) -1.20 0.63 -1.46; Mo(s) 0.86 -1.25 -1.52; Mo(s) -0.25 3.06 -0.57; Mo(s) 1.80 1.33 -0.69; Mo(s) -1.34 -2.01 0.09; Mo(s) -3.20 -0.14 0.05; Mo(s) 3.73 -0.69 -0.68; Mo(s) 0.77 -3.71 0.11"}}, "notes": ["Another path has a saddle in rev-vdW-DF2, at +0.44 eV from this top."], "run_times": ["a search for a fragment's poses with the learned potential PET-MAD (70 atoms): 369 s on 16 vCPUs (AMD EPYC).", "a search for a step's saddles with the learned potential PET-MAD (70 atoms): 827 s on 16 vCPUs (AMD EPYC).", "rev-vdW-DF2 search for a saddle and its ends in our DFT code, with the learned potential PET-MAD choosing the steps, 2 runs (70 atoms): 1,676 to 1,715 s each on 16 vCPUs (AMD EPYC, Intel Xeon).", "rev-vdW-DF2 relaxation of a slab in our DFT code (66 atoms): 29 s on 16 vCPUs (AMD EPYC).", "rev-vdW-DF2 single point on a slab in our DFT code, with a search for lower electronic states, 3 runs (66 to 70 atoms): 15 to 308 s each on 16 vCPUs (AMD EPYC).", "r²SCAN+rVV10 single point on a slab in our DFT code, with a search for lower electronic states, 2 runs (66 to 70 atoms): 109 to 367 s each on 16 vCPUs (AMD EPYC, Intel Xeon).", "optB88-vdW single point on a slab in our DFT code, with a search for lower electronic states, 2 runs (66 to 70 atoms): 31 to 111 s each on 16 vCPUs (AMD EPYC, Intel Xeon).", "RPBE single point on a slab in our DFT code, with a search for lower electronic states, 2 runs (66 to 70 atoms): 29 to 93 s each on 16 vCPUs (AMD EPYC, Intel Xeon).", "searches for saddles and their ends with a learned potential, and not DFT (70 atoms): 6 s on one shared H100.", "rev-vdW-DF2 force constants of an adsorbate by finite differences in our DFT code (70 atoms): 314 s on 16 vCPUs (AMD EPYC)."]}